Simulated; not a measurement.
{"formula": "NaSn2As2", "space_group": "R-3m", "property": "electric field gradients and quadrupole couplings", "method": {"name": "r²SCAN+rVV10", "program": "dft", "known_error": "In our tests on 74 crystals, 83 quadrupole couplings of various elements lay typically 10% from the measured ones, and within 25% four times in five, though small ones can be far off."}, "notes": ["The gradients are for atoms at rest. Vzz is the tensor's principal value of largest size. A coupling is the size of eQVzz/h, for the isotope's tabulated quadrupole moment Q (Stone, IAEA, INDC(NDS)-0833, 2021).", "Spin–orbit coupling is left out, which can move the gradients at and beside Sn. In our tests it moved some heavy elements' by next to nothing, and Bi's in Bi₂Se₃ by over half."], "caution": "Some of these results are doubtful; see the notes after them.", "structure": {"cell": {"a": 4.011, "c": 27.405}, "sites": [["Na", "3a", 0, 0, 0], ["Sn", "6c", 0, 0, 0.211], ["As", "6c", 0, 0, 0.4063]], "relaxed_in": "r²SCAN+rVV10", "starting_structure": "a measured one from the Crystallography Open Database"}, "values": {"sites": {"Na": {"Vzz_1e21_V_per_m2": -0.06, "asymmetry": 0.0, "isotope": "23Na", "quadrupole_coupling_size_MHz": 0.158, "highest_NQR_line_MHz": 0.079}, "Sn": {"Vzz_1e21_V_per_m2": -4.61, "asymmetry": 0.0}, "As": {"Vzz_1e21_V_per_m2": -4.33, "asymmetry": 0.0, "Vzz_axis": "along c", "isotope": "75As", "quadrupole_coupling_size_MHz": 32.5, "highest_NQR_line_MHz": 16.3}}}, "ground_state": {"method": "r²SCAN+rVV10", "program": "dft", "energy_above_hull_meV_per_atom": 0, "magnetic_order": "none"}, "notes_on_the_results": {"notes": ["By Löwdin's projections, As's p orbital along the axis of Vzz holds 1.39 electrons, and the two across it 1.23 each on average. These counts move charge from anions to cations, so they compare only between sites with like neighbours, and to about 0.03 electron. In our tests an imbalance of under 0.2 electron followed the gradient poorly.", "At Na and Sn, a coarser mesh of k-points may change the gradient by up to a quarter, or by 0.04 × 10²¹ V/m² where it is small."]}, "run_times": {"this_property": ["r²SCAN+rVV10 single point with electric field gradients, 2 runs (5 atoms): 7 s (2,000 k-points) and 11 s (3,267 k-points) on 16 vCPUs (AMD EPYC).", "r²SCAN+rVV10 single point (5 atoms, 784 k-points): 14 s on 4 vCPUs (AMD EPYC).", "Together these used 5.7 vCPU-minutes."]}}